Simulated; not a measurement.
{"formula": "ScRuIrSi", "space_group": "F-43m", "property": "plasma frequency and Fermi velocity", "method": {"name": "r²SCAN", "program": "The DFT code and BoltzTraP2 26.3.1", "known_error": "In our tests on 28 metals, its plasma frequencies missed the measured ones by 13% in the median and were mostly too high, most of all in the magnets Fe and FeSn, at 1.7 and 2.6 times the measured."}, "caution": "Some of these results are doubtful; see the notes after them.", "structure": {"cell": {"a": 6.095}, "sites": [["Sc", "4a", 0, 0, 0], ["Ru", "4c", 0.25, 0.25, 0.25], ["Ir", "4d", 0.75, 0.75, 0.75], ["Si", "4b", 0.5, 0.5, 0.5]], "relaxed_in": "r²SCAN", "starting_structure": "a calculated one from the Alexandria database"}, "values": {"plasma_frequency_eV": null, "rms_fermi_velocity_1e5_m_per_s": null, "resistivity_times_mean_free_path_1e-16_ohm_m2": null}, "ground_state": {"method": "r²SCAN", "program": "dft", "energy_above_hull_meV_per_atom": 43, "magnetic_order": "none"}, "notes_on_the_results": {"notes": ["BoltzTraP2 interpolated the bands from 5216 irreducible k-points. The sums over the Fermi surface are at 300 K, without spin–orbit coupling. The plasma frequency is Drude's, unscreened. All electrons are taken to have one mean free path λ, which isn't calculated. Correlations that make electrons heavier are left out. The figures below failed a check, so they are only a guide, and aren't given as values.", "The plasma frequency is 0.51 eV in all directions. The root-mean-square velocity is 3.21 × 10⁵ m/s. On their own k-mesh, these sums have 0.013 states per eV and atom at the Fermi level.", "The resistivity times λ is 781 × 10⁻¹⁶ Ω m² in all directions.", "With under 0.02 states per eV and atom at the Fermi level the sums are unsure, since the k-meshes may miss or misjudge such small pockets of carriers. The valence and conduction bands overlap by next to nothing, if at all, so the number of carriers depends strongly on the temperature.", "The remaining notes are on the crystal's structure and ground state.", "The ground state's bands, in r²SCAN, touch or overlap only slightly, and that functional can close a real gap."]}, "run_times": {"this_property": ["r²SCAN single point with band energies, 9 runs (4 atoms, 9×9×9 k-mesh): from 6 s (bands at 56 k-points) to 16 s (bands at 752 k-points) on 4 vCPUs (AMD EPYC), summing to 1.8 min.", "r²SCAN single point with band energies, 3 runs (4 atoms, 9×9×9 k-mesh): from 11 s (bands at 1,903 k-points) to 17 s (bands at 2,608 k-points) on 16 vCPUs (AMD EPYC), summing to 44 s.", "BoltzTraP2, band interpolation and Boltzmann transport, 5 runs (4 atoms, 5 bands): from 10 s (56 irreducible k-points) to 66 s (1,903 irreducible k-points) on 4 vCPUs (AMD EPYC), summing to 2.0 min.", "BoltzTraP2, band interpolation and Boltzmann transport (4 atoms, 5 bands, 5,216 irreducible k-points): 11 min on 32 vCPUs (AMD EPYC).", "Together these used 6.3 vCPU-hours."]}}